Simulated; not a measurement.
{"series": "Ions by the loss of X from MoCpX2, in the gas", "what_changes": "the ligand X", "about": "These values are gathered from the members' own records, and the series may have further members that aren't given here. A pair of members is compared in the methods that have both. The methods disagree on it if two put it in opposite orders, each by more than any stated margin, and it's otherwise too close to tell if one is within that margin. Signs are counted likewise. A percentage is null where the mean size is within the margin. Agreement between methods doesn't show that they're right.", "quantities": [{"quantity": "the threshold at 0 K of dissociative attachment, with the electron on what is lost, in eV", "methods_and_checks": ["A threshold is the least energy that an electron has to bring for the parts at rest, with no barrier or resonance calculated, and a negative one means that the step gives out energy. Single points in PySCF, in a triple-zeta basis with diffuse functions (quadruple zeta for CCSD(T)), on ωB97X-D3(BJ) structures, with a shared spin–orbit shift and, unless the value is vertical, zero-point energy. A member may never have been made. Each ion has the lowest form that any start reached. Other isomers weren't searched for, and may lie lower. Thresholds of attachment aren't checked against measurements."], "members": [{"member": "e⁻ + MoCpH2 → MoCpH + H⁻ (X = H)", "note": "The quintet of MoCpH lies too close to its triplet to be sure of its spin.", "ωB97M-V": 2.05, "PBE0-D3(BJ)": 2.13, "r²SCAN-D4": 2.15, "B2GP-PLYP-D3(BJ)": 2.14, "CCSD(T)": 2.02}, {"member": "e⁻ + MoCpMe2 → MoCpMe + CH3⁻ (X = Me)", "note": "The doublet of MoCpMe2 lies too close to its quartet to be sure of its spin. ", "ωB97M-V": 2.31, "PBE0-D3(BJ)": 2.4, "r²SCAN-D4": 2.37, "B2GP-PLYP-D3(BJ)": 2.28, "CCSD(T)": 2.24}, {"member": "e⁻ + MoCpF2 → MoCpF + F⁻ (X = F)", "note": "The methods disagree on the spin of MoCpF2: the doublet is lower in ωB97M-V, by up to 0.04 eV. The relaxed MoCpF2 is taken as the quartet in every method. ", "ωB97M-V": 1.48, "PBE0-D3(BJ)": 1.52, "r²SCAN-D4": 1.66, "B2GP-PLYP-D3(BJ)": 1.34, "CCSD(T)": 1.41}, {"member": "e⁻ + MoCpCl2 → MoCpCl + Cl⁻ (X = Cl)", "ωB97M-V": 0.31, "PBE0-D3(BJ)": 0.39, "r²SCAN-D4": 0.46, "B2GP-PLYP-D3(BJ)": 0.28, "CCSD(T)": 0.31}, {"member": "e⁻ + MoCpBr2 → MoCpBr + Br⁻ (X = Br)", "ωB97M-V": 0.06, "PBE0-D3(BJ)": 0.14, "r²SCAN-D4": 0.19, "B2GP-PLYP-D3(BJ)": 0.07, "CCSD(T)": 0.05}, {"member": "e⁻ + MoCp(NH2)2 → MoCp(NH2) + NH2⁻ (X = NH2, amido)", "note": "The doublet of MoCp(NH2)2 lies too close to its quartet to be sure of its spin. ", "ωB97M-V": 2.51, "PBE0-D3(BJ)": 2.59, "r²SCAN-D4": 2.61, "B2GP-PLYP-D3(BJ)": 2.45, "CCSD(T)": 2.42}, {"member": "e⁻ + MoCp(OH)2 → MoCp(OH) + OH⁻ (X = OH, hydroxo)", "note": "The methods disagree on the spin of MoCp(OH)2: the quartet is lower in PBE0-D3(BJ) and r²SCAN-D4, by up to 0.10 eV. The relaxed MoCp(OH)2 is taken as the doublet in every method.", "ωB97M-V": 2.06, "PBE0-D3(BJ)": 1.99, "r²SCAN-D4": 2.11, "B2GP-PLYP-D3(BJ)": 1.9, "CCSD(T)": 1.97}, {"member": "e⁻ + MoCp(OMe)2 → MoCp(OMe) + OCH3⁻ (X = OMe, methoxo)", "ωB97M-V": 1.8, "PBE0-D3(BJ)": 1.67, "r²SCAN-D4": 1.8, "B2GP-PLYP-D3(BJ)": 1.73}], "agreement": {"margin": 0.05, "all methods": {"on_each_member's_sign": {"agree": 7, "disagree": 0, "too_close_to_tell": 1}, "on_each_pair's_order": {"agree": 27, "disagree": 0, "too_close_to_tell": 1}}, "PBE0-D3(BJ) against ωB97M-V": {"on_each_member's_sign": {"agree": 8, "disagree": 0}, "on_each_pair's_order": {"agree": 27, "disagree": 0, "too_close_to_tell": 1}, "mean_difference": 0.0312, "mean_absolute_difference_as_percent_of_the_mean_size": 5.2, "mean_absolute_difference_in_changes_between_members_as_percent_of_their_mean_size": 8.3}, "r²SCAN-D4 against ωB97M-V": {"on_each_member's_sign": {"agree": 8, "disagree": 0}, "on_each_pair's_order": {"agree": 27, "disagree": 0, "too_close_to_tell": 1}, "mean_difference": 0.0963, "mean_absolute_difference_as_percent_of_the_mean_size": 6.1, "mean_absolute_difference_in_changes_between_members_as_percent_of_their_mean_size": 6.8}, "B2GP-PLYP-D3(BJ) against ωB97M-V": {"on_each_member's_sign": {"agree": 8, "disagree": 0}, "on_each_pair's_order": {"agree": 27, "disagree": 0, "too_close_to_tell": 1}, "mean_difference": -0.0487, "mean_absolute_difference_as_percent_of_the_mean_size": 4.7, "mean_absolute_difference_in_changes_between_members_as_percent_of_their_mean_size": 9.1}, "CCSD(T) against ωB97M-V": {"on_each_member's_sign": {"agree": 6, "disagree": 0, "too_close_to_tell": 1}, "on_each_pair's_order": {"agree": 20, "disagree": 0, "too_close_to_tell": 1}, "mean_difference": -0.0514, "mean_absolute_difference_as_percent_of_the_mean_size": 3.3, "mean_absolute_difference_in_changes_between_members_as_percent_of_their_mean_size": 3.9}}}, {"quantity": "the threshold at 0 K of dissociative ionisation, in eV", "methods_and_checks": ["A threshold is the least energy that an electron has to bring for the parts at rest, with no barrier or resonance calculated, and a negative one means that the step gives out energy. Single points in PySCF, in a triple-zeta basis with diffuse functions (quadruple zeta for CCSD(T)), on ωB97X-D3(BJ) structures, with a shared spin–orbit shift and, unless the value is vertical, zero-point energy. A member may never have been made. Each ion has the lowest form that any start reached. Other isomers weren't searched for, and may lie lower. The check that follows covers only the members that are marked as within it. On 16 measured thresholds of dissociative ionisation (of halomethanes, three hydrides and three carbonyls), ωB97M-V is off by a mean of 0.25 eV (2.1%), which passes the limit of 3% that was set beforehand, as do its trends."], "members": [{"member": "e⁻ + MoCpH2 → MoCpH⁺ + H + 2 e⁻ (X = H)", "ωB97M-V": 9.14, "PBE0-D3(BJ)": 8.98, "r²SCAN-D4": 9.08, "B2GP-PLYP-D3(BJ)": 8.99, "CCSD(T)": 9.15}, {"member": "e⁻ + MoCpMe2 → MoCpMe⁺ + CH3 + 2 e⁻ (X = Me)", "note": "The doublet of MoCpMe2 lies too close to its quartet to be sure of its spin. ", "ωB97M-V": 8.52, "PBE0-D3(BJ)": 8.39, "r²SCAN-D4": 8.3, "B2GP-PLYP-D3(BJ)": 8.42, "CCSD(T)": 8.54}, {"member": "e⁻ + MoCpF2 → MoCpF⁺ + F + 2 e⁻ (X = F)", "note": "The methods disagree on the spin of MoCpF2: the doublet is lower in ωB97M-V, by up to 0.04 eV. The relaxed MoCpF2 is taken as the quartet in every method. ", "ωB97M-V": 11.5, "PBE0-D3(BJ)": 11.32, "r²SCAN-D4": 11.5, "B2GP-PLYP-D3(BJ)": 11.35, "CCSD(T)": 11.44}, {"member": "e⁻ + MoCpCl2 → MoCpCl⁺ + Cl + 2 e⁻ (X = Cl)", "ωB97M-V": 10.54, "PBE0-D3(BJ)": 10.41, "r²SCAN-D4": 10.51, "B2GP-PLYP-D3(BJ)": 10.37, "CCSD(T)": 10.45}, {"member": "e⁻ + MoCpBr2 → MoCpBr⁺ + Br + 2 e⁻ (X = Br)", "ωB97M-V": 9.89, "PBE0-D3(BJ)": 9.85, "r²SCAN-D4": 9.94, "B2GP-PLYP-D3(BJ)": 9.84, "CCSD(T)": 9.89}, {"member": "e⁻ + MoCp(NH2)2 → MoCp(NH2)⁺ + NH2 + 2 e⁻ (X = NH2, amido)", "note": "The doublet of MoCp(NH2)2 lies too close to its quartet to be sure of its spin. ", "ωB97M-V": 9.19, "PBE0-D3(BJ)": 9.04, "r²SCAN-D4": 9.05, "B2GP-PLYP-D3(BJ)": 9.11, "CCSD(T)": 9.19}, {"member": "e⁻ + MoCp(OH)2 → MoCp(OH)⁺ + OH + 2 e⁻ (X = OH, hydroxo)", "note": "The methods disagree on the spin of MoCp(OH)2: the quartet is lower in PBE0-D3(BJ) and r²SCAN-D4, by up to 0.10 eV. The relaxed MoCp(OH)2 is taken as the doublet in every method.", "ωB97M-V": 9.95, "PBE0-D3(BJ)": 9.64, "r²SCAN-D4": 9.78, "B2GP-PLYP-D3(BJ)": 9.79, "CCSD(T)": 9.92}, {"member": "e⁻ + MoCp(OMe)2 → MoCp(OMe)⁺ + OCH3 + 2 e⁻ (X = OMe, methoxo)", "ωB97M-V": 9.27, "PBE0-D3(BJ)": 8.93, "r²SCAN-D4": 9.04, "B2GP-PLYP-D3(BJ)": 9.17}], "agreement": {"margin": 0.05, "all methods": {"on_each_member's_sign": {"agree": 8, "disagree": 0}, "on_each_pair's_order": {"agree": 24, "disagree": 2, "too_close_to_tell": 2}}, "PBE0-D3(BJ) against ωB97M-V": {"on_each_member's_sign": {"agree": 8, "disagree": 0}, "on_each_pair's_order": {"agree": 24, "disagree": 2, "too_close_to_tell": 2}, "mean_difference": -0.18, "mean_absolute_difference_as_percent_of_the_mean_size": 1.8, "mean_absolute_difference_in_changes_between_members_as_percent_of_their_mean_size": 10.3}, "r²SCAN-D4 against ωB97M-V": {"on_each_member's_sign": {"agree": 8, "disagree": 0}, "on_each_pair's_order": {"agree": 24, "disagree": 1, "too_close_to_tell": 3}, "mean_difference": -0.1, "mean_absolute_difference_as_percent_of_the_mean_size": 1.2, "mean_absolute_difference_in_changes_between_members_as_percent_of_their_mean_size": 11.6}, "B2GP-PLYP-D3(BJ) against ωB97M-V": {"on_each_member's_sign": {"agree": 8, "disagree": 0}, "on_each_pair's_order": {"agree": 26, "disagree": 0, "too_close_to_tell": 2}, "mean_difference": -0.12, "mean_absolute_difference_as_percent_of_the_mean_size": 1.2, "mean_absolute_difference_in_changes_between_members_as_percent_of_their_mean_size": 4.7}, "CCSD(T) against ωB97M-V": {"on_each_member's_sign": {"agree": 7, "disagree": 0}, "on_each_pair's_order": {"agree": 19, "disagree": 0, "too_close_to_tell": 2}, "mean_difference": -0.0214, "mean_absolute_difference_as_percent_of_the_mean_size": 0.3, "mean_absolute_difference_in_changes_between_members_as_percent_of_their_mean_size": 4.0}}}, {"quantity": "the threshold at 0 K of dissociative attachment, with the electron on what remains, in eV", "methods_and_checks": ["A threshold is the least energy that an electron has to bring for the parts at rest, with no barrier or resonance calculated, and a negative one means that the step gives out energy. Single points in PySCF, in a triple-zeta basis with diffuse functions (quadruple zeta for CCSD(T)), on ωB97X-D3(BJ) structures, with a shared spin–orbit shift and, unless the value is vertical, zero-point energy. A member may never have been made. Each ion has the lowest form that any start reached. Other isomers weren't searched for, and may lie lower. Thresholds of attachment aren't checked against measurements."], "members": [{"member": "e⁻ + MoCpH2 → MoCpH⁻ + H (X = H)", "ωB97M-V": 1.97, "PBE0-D3(BJ)": 1.84, "r²SCAN-D4": 1.82, "B2GP-PLYP-D3(BJ)": 1.92, "CCSD(T)": 1.85}, {"member": "e⁻ + MoCpMe2 → MoCpMe⁻ + CH3 (X = Me)", "note": "The doublet of MoCpMe2 lies too close to its quartet to be sure of its spin. Its own record has more doubts.", "ωB97M-V": 1.84, "PBE0-D3(BJ)": 1.96, "r²SCAN-D4": 1.82, "B2GP-PLYP-D3(BJ)": 1.59, "CCSD(T)": 1.62}, {"member": "e⁻ + MoCpF2 → MoCpF⁻ + F (X = F)", "note": "The methods disagree on the spin of MoCpF2: the doublet is lower in ωB97M-V, by up to 0.04 eV. The relaxed MoCpF2 is taken as the quartet in every method. Its own record has more doubts.", "ωB97M-V": 4.28, "PBE0-D3(BJ)": 4.35, "r²SCAN-D4": 4.52, "B2GP-PLYP-D3(BJ)": 4.09, "CCSD(T)": 4.05}, {"member": "e⁻ + MoCpCl2 → MoCpCl⁻ + Cl (X = Cl)", "ωB97M-V": 2.98, "PBE0-D3(BJ)": 3.17, "r²SCAN-D4": 3.29, "B2GP-PLYP-D3(BJ)": 2.79, "CCSD(T)": 2.81}, {"member": "e⁻ + MoCpBr2 → MoCpBr⁻ + Br (X = Br)", "ωB97M-V": 2.28, "PBE0-D3(BJ)": 2.59, "r²SCAN-D4": 2.71, "B2GP-PLYP-D3(BJ)": 2.24, "CCSD(T)": 2.22}, {"member": "e⁻ + MoCp(NH2)2 → MoCp(NH2)⁻ + NH2 (X = NH2, amido)", "note": "The doublet of MoCp(NH2)2 lies too close to its quartet to be sure of its spin. Its own record has more doubts.", "ωB97M-V": 2.81, "PBE0-D3(BJ)": 2.87, "r²SCAN-D4": 2.8, "B2GP-PLYP-D3(BJ)": 2.98, "CCSD(T)": 2.61}, {"member": "e⁻ + MoCp(OH)2 → MoCp(OH)⁻ + OH (X = OH, hydroxo)", "note": "The methods disagree on the spin of MoCp(OH)2: the quartet is lower in PBE0-D3(BJ) and r²SCAN-D4, by up to 0.10 eV. The relaxed MoCp(OH)2 is taken as the doublet in every method. In the reference determinant of B2GP-PLYP-D3(BJ), MoCp(OH)⁻ is a mixture of spins (⟨S²⟩ is 1.63, against 0.75 for a pure doublet), which makes B2GP-PLYP-D3(BJ) less sure. Its own record has more doubts.", "ωB97M-V": 3.45, "PBE0-D3(BJ)": 3.38, "r²SCAN-D4": 3.47, "B2GP-PLYP-D3(BJ)": 3.72, "CCSD(T)": 3.26}, {"member": "e⁻ + MoCp(OMe)2 → MoCp(OMe)⁻ + OCH3 (X = OMe, methoxo)", "note": "In the reference determinant of B2GP-PLYP-D3(BJ), MoCp(OMe)⁻ is a mixture of spins (⟨S²⟩ is 1.50, against 0.75 for a pure doublet), which makes B2GP-PLYP-D3(BJ) less sure. In B2GP-PLYP-D3(BJ), MoCp(OMe)⁻ slid away from the electronic state that it started in.", "ωB97M-V": 2.86, "PBE0-D3(BJ)": 2.75, "r²SCAN-D4": 2.83, "B2GP-PLYP-D3(BJ)": 3.14}], "agreement": {"margin": 0.05, "all methods": {"on_each_member's_sign": {"agree": 8, "disagree": 0}, "on_each_pair's_order": {"agree": 24, "disagree": 4}}, "PBE0-D3(BJ) against ωB97M-V": {"on_each_member's_sign": {"agree": 8, "disagree": 0}, "on_each_pair's_order": {"agree": 26, "disagree": 1, "too_close_to_tell": 1}, "mean_difference": 0.055, "mean_absolute_difference_as_percent_of_the_mean_size": 4.7, "mean_absolute_difference_in_changes_between_members_as_percent_of_their_mean_size": 19.4}, "r²SCAN-D4 against ωB97M-V": {"on_each_member's_sign": {"agree": 8, "disagree": 0}, "on_each_pair's_order": {"agree": 26, "disagree": 0, "too_close_to_tell": 2}, "mean_difference": 0.0987, "mean_absolute_difference_as_percent_of_the_mean_size": 5.4, "mean_absolute_difference_in_changes_between_members_as_percent_of_their_mean_size": 24.7}, "B2GP-PLYP-D3(BJ) against ωB97M-V": {"on_each_member's_sign": {"agree": 8, "disagree": 0}, "on_each_pair's_order": {"agree": 25, "disagree": 2, "too_close_to_tell": 1}, "mean_difference": 0.0, "mean_absolute_difference_as_percent_of_the_mean_size": 6.4, "mean_absolute_difference_in_changes_between_members_as_percent_of_their_mean_size": 26.7}, "CCSD(T) against ωB97M-V": {"on_each_member's_sign": {"agree": 7, "disagree": 0}, "on_each_pair's_order": {"agree": 21, "disagree": 0}, "mean_difference": -0.17, "mean_absolute_difference_as_percent_of_the_mean_size": 6.1, "mean_absolute_difference_in_changes_between_members_as_percent_of_their_mean_size": 6.7}}}]}